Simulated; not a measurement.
{"formula": "LaPd8Pt4", "space_group": "I4/mmm", "property": "optical response and colour of a metal", "method": {"name": "r²SCAN", "program": "dft", "known_error": "In our tests on 21 metals, its reflectance near 633 nm missed the measured one by 4 percentage points in the median, but by 19 to 28 in copper, TiN and AuAl₂, and in an earlier test by 38 in VN."}, "notes": ["The spectrum is that of independent particles, without local fields or spin–orbit coupling. The free electrons' damping isn't calculated, but taken as 0.1 eV. The transitions between bands are smeared by 0.1 eV, and their lifetimes, which would smooth peaks and dips, are left out.", "A reflectance is a flat surface's at normal incidence, and the colour is that of its mirror reflection in daylight. They and ε are means over polarisations. The film is free-standing and has that mean ε, and the sunlight is AM1.5G. The sphere is far smaller than the wavelength, and a value for a range is a mean over photon energy.", "r²SCAN misplaces the f levels of La, so the transitions from or to them are unreliable.", "The lowest plasmon is taken as the first energy at which ε₁ rises through zero with an ε₂ under 2, or under 5 if that zero is sharp. The strongest peak of energy loss can lie far higher. Over 8 eV ε₁ often grazes zero, so the plasmon can be many eV wide, and another zero could have counted. Its energy hasn't been tested against measurement."], "values": {"unscreened_plasma_energy_of_free_electrons_eV": 3.89, "least_unscreened_plasma_energy_over_polarisations_eV": 3.32, "polarisation_of_plasmon_and_onset": "along c", "lowest_plasmon_eV": 8.35, "interband_onset_eV": null, "reflectance_percent": {"450 nm": 58, "550 nm": 58, "633 nm": 62, "650 nm": 62}, "permittivity_at_633_nm": {"ε1": -7.5, "ε2": 19}, "interband_ε2": {"0.5 eV": 125, "0.75 eV": 72, "1 eV": 48, "1.25 eV": 36, "1.5 eV": 26, "2 eV": 19, "3 eV": 13, "5 eV": 5.4}, "plasmonic_quality_−ε1/ε2_at_633_nm": 0.39, "colour_CIELAB": {"L*": 81, "a*": 2, "b*": 1, "C*": 3}, "sunlight_absorbed_by_an_opaque_piece_percent": 32, "daylight_through_a_10_nm_film_percent": 24, "width_of_hyperbolic_range_eV": 0.0, "absorption_of_a_small_sphere_in_water_um2_per_um3": {"400 to 700 nm": 16, "700 to 1350 nm": 3.8}, "mean_interband_ε2_from_800_to_2500_nm": 54}, "structure": {"cell": {"a": 9.085, "c": 5.285}, "sites": [["La", "2a", 0, 0, 0], ["Pd", "8i", 0.3479, 0, 0], ["Pd", "8j", 0.2787, 0.5, 0], ["Pt", "8f", 0.25, 0.25, 0.25]], "relaxed_in": "r²SCAN", "starting_structure": "a calculated one from the Alexandria database"}, "ground_state": {"method": "r²SCAN", "program": "dft", "energy_above_hull_meV_per_atom": 35, "magnetic_order": "none"}, "notes_on_the_results": {"notes": ["The free electrons' plasma energy is 3.89 eV (3.3 across c and 4.8 along c). The plasmon is given for light polarised along c, where the crystal conducts best. With the transitions between bands, the lowest plasmon lies at 8.35 eV, where that polarisation's ε₁ rises through zero and ε₂, with the free electrons' part, is 1.5.", "For light polarised along c, the ε₂ of the transitions between bands is already over 1 at 0.3 eV, the lowest energy that is looked at, so no onset is given. A clear window, in which it stays under 1 just above the plasmon, is looked for only where the plasmon lies under 5 eV.", "At 633 nm, depending on the polarisation, it reflects 61% across c and 63% along c, a contrast of 2 points.", "The absorption of a small sphere of it in water has no strong, clear peak between 0.5 and 5 eV, but rises to 98 μm² per μm³ by 5 eV. The sphere's plasmon needs ε₁ near −3.5 and a small ε₂."]}, "run_times": {"this_property": ["r²SCAN single point with independent-particle optics (13 atoms, 256 k-points, 128-point k-mesh for the optics, 252 bands, k·p interpolation between the k-points): 5.1 min on 4 vCPUs (Intel Xeon)."]}}